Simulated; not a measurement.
{"formula": "MnCo", "space_group": "Pmm2", "property": "electric field gradients and quadrupole couplings", "method": {"name": "r²SCAN", "program": "dft", "known_error": "In our tests on 74 crystals, none a known magnet or with a U, 83 quadrupole couplings lay typically 10% from the measured ones, but small ones can be far off, and in four salts with nearly degenerate d orbitals Fe's Mössbauer splittings were mostly 1.6 to 3 times too large."}, "notes": ["The gradients are for atoms at rest. Vzz is the tensor's principal value of largest size. A coupling is the size of eQVzz/h, for the isotope's tabulated quadrupole moment Q (Stone, IAEA, INDC(NDS)-0833, 2021). A site's number counts its element's sites in the structure's order.", "The gradients are those of the magnetic state, whose order, uneven filling of the orbitals or slight distortion can give a site a gradient or an asymmetry that the structure's symmetry forbids. Where it makes a site's atoms differ, the largest is given. An NQR line leaves out the hyperfine field of that order, which would split it.", "The remaining notes are on the crystal's structure and ground state.", "r²SCAN puts the magnetic metals Cr, Fe and Co too low in energy beside many of their compounds, so one that has been made can seem unstable, most of all where that element is among its competing phases.", "r²SCAN can give a metal moments that are too large, or that the real one lacks, and can choose the wrong order.", "r²SCAN's large moments on Mn made several metals' volumes over 5% too large in our tests."], "caution": "Some of these results are doubtful; see the notes after them.", "structure": {"cell": {"a": 4.131, "b": 5.015, "c": 4.795}, "sites": [["Mn", "1a", 0, 0, 0], ["Mn", "1b", 0, 0.5, 0.0287], ["Mn", "2g", 0, 0.2489, 0.5168], ["Co", "1c", 0.5, 0, 0.2915], ["Co", "1d", 0.5, 0.5, 0.3183], ["Co", "2h", 0.5, 0.267, 0.809]], "relaxed_in": "r²SCAN", "starting_structure": "a calculated one from the Open Quantum Materials Database"}, "values": {"sites": {"Mn1": {"Vzz_1e21_V_per_m2": 2.37, "asymmetry": 0.0, "isotope": "55Mn", "quadrupole_coupling_size_MHz": 18.9, "highest_NQR_line_MHz": 5.68}, "Mn2": {"Vzz_1e21_V_per_m2": 6.57, "asymmetry": 0.17, "isotope": "55Mn", "quadrupole_coupling_size_MHz": 52.4, "highest_NQR_line_MHz": 15.6}, "Mn3": {"Vzz_1e21_V_per_m2": 2.61, "asymmetry": 0.55, "isotope": "55Mn", "quadrupole_coupling_size_MHz": 20.8, "highest_NQR_line_MHz": 5.92}, "Co1": {"Vzz_1e21_V_per_m2": 3.87, "asymmetry": 0.32, "Vzz_axis": "along b (towards a neighbouring Co)", "isotope": "59Co", "quadrupole_coupling_size_MHz": 39.3, "highest_NQR_line_MHz": 8.34}, "Co2": {"Vzz_1e21_V_per_m2": -5.53, "asymmetry": 0.96, "Vzz_axis": "along a", "isotope": "59Co", "quadrupole_coupling_size_MHz": 56.1, "highest_NQR_line_MHz": 10.8}, "Co3": {"Vzz_1e21_V_per_m2": 4.83, "asymmetry": 0.45, "Vzz_axis": "towards a neighbouring Co", "isotope": "59Co", "quadrupole_coupling_size_MHz": 49.1, "highest_NQR_line_MHz": 10.3}}}, "ground_state": {"method": "r²SCAN", "program": "dft", "energy_above_hull_meV_per_atom": 294, "magnetic_order": "ferrimagnetic"}, "notes_on_the_results": {"notes": ["By Löwdin's projections, Co1's d orbitals hold 7.78 electrons, and dxy + dx²−y² − (dxz + dyz)/2 − dz² is +0.19, with z along the axis of Vzz; Co2's d orbitals hold 7.77 electrons, and dxy + dx²−y² − (dxz + dyz)/2 − dz² is −0.20, with z along the axis of Vzz; Co3's d orbitals hold 7.80 electrons, and dxy + dx²−y² − (dxz + dyz)/2 − dz² is +0.19, with z along the axis of Vzz. These counts move charge from anions to cations, so they compare only between sites with like neighbours, and to about 0.03 electron. A positive imbalance makes Vzz more positive, but uneven p orbitals, which aren't counted, often outweigh it.", "At Mn1, Mn2 and Mn3, a coarser mesh of k-points may change the gradient by up to a quarter, or by 0.04 × 10²¹ V/m² where it is small.", "Where the asymmetry is near 1, Vzz's sign and axis say little.", "The remaining notes are on the crystal's structure and ground state.", "The crystal's relaxation began in space group P-6m2 with 2 atoms in the primitive cell, and didn't keep that symmetry.", "Another structure of this formula, one from the Materials Project in space group Pm-3m, lies 223 meV per atom below the crystal."]}, "run_times": {"this_property": ["r²SCAN single point with electric field gradients, 2 runs (8 atoms, spin-polarised): 1.9 min (1,782 k-points) and 5.6 min (3,960 k-points) on 16 vCPUs (AMD EPYC).", "r²SCAN single point (8 atoms, 2,592 k-points, spin-polarised): 3.2 min on 16 vCPUs (AMD EPYC).", "Together these used 2.8 vCPU-hours."]}}